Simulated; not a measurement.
{"formula": "BiCuOSe", "space_group": "P4/nmm", "property": "point defect", "of": {"defect": "O on Se's site"}, "method": {"name": "HSE06 supercell at one k-point, with the atoms held where r²SCAN left them after a search in PBEsol, and corrected for its size", "program": "VASP 6.6.1, with our DFT code for the band gap and the permittivities, and pydefect 0.10.1 for the correction"}, "notes": ["Charges from +2 to −2 were calculated, in a supercell of 64 atoms whose images lie 11.1 Å apart. There, at one mean-value k-point, away from Γ, VASP relaxed 16 defect structures with PBEsol, and then, with r²SCAN, the best at each charge that the defect held. A relaxation stops, often at its first step in the second functional, once it is predicted to gain under 4 meV more in the first or 8 meV in the second, and that gain is counted. One that runs out of steps may have up to 50 meV left. The size correction (after Kumagai and Oba) uses a static permittivity of 40 to 136 by axis.", "An electron that might trap itself beside it wasn't sought. Only the nearest neighbours are listed, so longer bonds may be left out.", "The remaining notes are on the crystal's structure and ground state.", "The ground state's two gaps alone don't show whether spin–orbit coupling has inverted the bands.", "r²SCAN puts Cu's and Ag's filled d levels too high, so such a compound's gap is typically 0.6 to 1.1 eV too narrow, and can close.", "With spin–orbit coupling a gap in r²SCAN is usually too narrow, unless the bands are inverted, so it needn't be nearer the real one than the gap without."], "structure": {"origin_choice": 2, "cell": {"a": 3.916, "c": 9.035}, "sites": [["Bi", "2c", 0.25, 0.25, 0.3612], ["Cu", "2a", 0.75, 0.25, 0], ["O", "2b", 0.75, 0.25, 0.5], ["Se", "2c", 0.25, 0.25, 0.8276]], "relaxed_in": "r²SCAN", "starting_structure": "a calculated one from the Materials Project"}, "values": {"host_band_gap_eV": 1.13, "stable_charges": [0], "transition_levels": []}, "ground_state": {"method": "r²SCAN", "program": "our DFT code", "energy_above_hull_meV_per_atom": 0, "magnetic_order": "none"}, "notes_on_the_results": {"notes": ["VASP then ran HSE06 on three of the defect's structures and on the perfect cell, with the atoms held. Those are the states that were stable in r²SCAN or might become so, and the hybrid hasn't tested any other charge. The valence-band top is the perfect cell's highest level, moved by r²SCAN's step from its k-point to the true top, and the gap of 1.1 eV is HSE06's by our DFT code. These values leave out spin–orbit coupling, which narrows the ground state's gap by 0.35 eV.", "The defect is neutral at every Fermi level, with no level found in the gap. No positive state was found to be stable in the gap. No negative state was found to be stable in the gap (though the crossing (0/−2) lies only 0.09 eV inside the conduction band).", "Counting from the valence-band top, the study from r²SCAN's energies, in the same gap, has no level in the gap.", "At a charge of 0, it has 1 Cu at 1.95 Å and 2 Bi at 2.27 Å, where Se had 4 Cu at 2.50 Å (of which 3 Cu are now 3.33 to 3.85 Å away), and lies 0.9 Å off the site, and one Cu atom has moved 0.8 Å towards the defect's site."], "on_the_method": {"known_error": "This sort of defect wasn't checked systematically, but donors' levels deeper than 0.1 eV were 0.3 eV from measured ones on average, and anion vacancies' 0.5 eV."}}, "run_times": {"this_property": ["Our DFT code, r²SCAN single point (8 atoms, 64 k-points): 7 s on 4 vCPUs (Intel Xeon).", "Our DFT code, r²SCAN single point (8 atoms, 256 k-points): 6 s on 4 vCPUs (Intel Xeon).", "Our DFT code, HSE06 single point with band energies (8 atoms, 147 k-points, bands at 6 k-points): 1.7 min on 16 vCPUs (Intel Xeon).", "Our DFT code, r²SCAN single point with band energies (8 atoms, 128 k-points, bands at 4 k-points): 8 s on 4 vCPUs (Intel Xeon).", "Our DFT code, r²SCAN DFPT Γ-point phonons, permittivity and Born charges with their ground state (8 atoms, 256 k-points, 1,014-point k-mesh for the density and further k-points of its own for the field's response): 2.1 min on 4 vCPUs (AMD EPYC 9R45).", "Our DFT code, r²SCAN DFPT Γ-point phonons with their ground state (8 atoms, 1,152 k-points): 6 s on one H100 GPU.", "pydefect, finite-size charge corrections, 18 runs: 1 to 3 s each on 4 vCPUs (AMD EPYC), summing to 41 s.", "Its runs, timed or not, include those on the perfect crystal, and the semilocal search for the defect's structures."]}}